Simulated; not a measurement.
{"subject": "Diffusion of one Pt adatom on Pt(100)", "series": ["Adatoms on Pt(100), in which the adatom changes", "Pt adatoms on metals' fcc (100) faces, in which the substrate's metal changes", "Metals' own adatoms on metals' fcc (100) faces, in which the metal changes"], "substrate": "The cell has Pt₈₀ and one adatom, in 11.10 × 11.10 Å at 90°, and is 23.4 Å high. It was cut from the fcc crystal (a = 3.926 Å in r²SCAN+rVV10), with close-packed rows along x, and its lowest 32 atoms are held. The clean slab was relaxed in each semilocal method, also from one random shake, which found nothing lower by over 0.02 eV. No other reconstruction was tried, whatever the real face does.", "method": {"r²SCAN+rVV10": "Plane-wave PAW in the DFT code, with a cutoff of 570 eV (the middle of a smooth one), 3 × 3 k-points centred on Γ, Gaussian smearing of 0.15 eV extrapolated to zero, and a dipole correction. Spin is collinear, with a free moment. Each site and saddle is converged to 0.03 eV/Å on DFT's own forces, and each saddle's DFT curvature along its path is negative or nearly zero, unless a doubt says otherwise. Forces had an SCF tolerance of 1e-6 eV an atom, which is looser than the default. Each energy had the default, and the program's search for lower electronic states.", "PBEsol": "Converged in the same way at its own lattice constant (-0.2%), with a cutoff of 420 eV. Its points began at r²SCAN+rVV10's, and it had no search of its own for other sites or paths.", "RPBE": "Converged in the same way at its own lattice constant (+1.7%), with a cutoff of 420 eV. Its points began at r²SCAN+rVV10's, and it had no search of its own for other sites or paths.", "search": "The learned potential PET-MAD-S v1.6.0, corrected to this case's 14 r²SCAN+rVV10 points, proposed the structures. From 5 unlike places it found 1 site and traced 1 path between sites, and 2 exchanges with one surface atom, of which DFT followed the lowest if it came within about 0.6 eV of the hops. Every energy here is DFT's, but which sites a saddle joins, and the stability of each point in other directions, rest on that corrected potential.", "left_out": "The energies have no zero-point or thermal part, and no spin–orbit coupling. The cell is neutral, and the surface has no defects but those named."}, "known_errors": ["Against 87 measured barriers on flat faces, mostly of metals, r²SCAN+rVV10's median error is 26% (0.08 eV), more often too high than too low, which misses our mark of 20%. Between cases that share an adatom or a substrate and differ by over 0.1 eV, it has the right order in 169 of 186 pairs, with a mean error of 47% of the mean difference. The measurements have errors too, and those of different laboratories sometimes differ severalfold. On the 67 that all three have, the median errors are 25% in r²SCAN+rVV10, 26% in PBEsol and 19% in RPBE.", "Against 26 measured adsorption energies of metal atoms, nearly all on metals, r²SCAN+rVV10's median error is 26% (0.53 eV; always guessing the measured median gives 15%), and it binds too strongly in 21. That misses our mark of 10%.", "A harder search from other starts, begun on another potential, was made for 24 random cases of this sort. It changed none of 31 barriers by over 0.03 eV, and 2 more had a value in only one of the searches. Rearranged structures are only met by chance, and it met one over 0.1 eV below the usual search's lowest in 1 of those cases. In one its lowest site was 1.6 eV (20%) higher.", "In 15 random cases on flat metals, two more layers with a finer k-mesh and more vacuum changed barriers by a mean of 0.01 eV (2% of their mean size) and at most 0.03 eV, and adsorption energies by a mean of 0.04 eV (1% or less of their mean size) and at most 0.14 eV. In 1 case the larger cell gave no barrier. In one more the two cells' lowest sites were unlike structures, 2.8 eV apart.", "In 11 random cases on flat metals, a wider cell changed barriers by a mean of 0.01 eV (3% of their mean size) and at most 0.07 eV, and adsorption energies by a mean of 0.04 eV (1% of their mean size) and at most 0.11 eV. In one more the two cells' lowest sites were unlike structures, 1.1 eV apart."], "meanings": "An adsorption energy is from the clean slab and the free atom, and is negative where the atom binds. A barrier for hopping is the highest saddle on the lowest route that was found from the adatom's lowest site to a copy of it, less that site's energy. A structure counts as rearranged, and not as a site, if an atom of the slab has left its place, or if the adatom lies over 2 Å below where it would touch the slab from above (by covalent radii). In an exchange the adatom takes a surface atom's place, and that atom becomes the adatom. Its barrier also counts from the lowest site.", "energies_eV": {"barrier for hopping, in the easiest direction": {"r²SCAN+rVV10": 1.111, "PBEsol": 1.169, "RPBE": 0.954}, "barrier for exchange with a surface atom": {"r²SCAN+rVV10": 0.408, "PBEsol": 0.46, "RPBE": 0.367}, "adsorption energy": {"r²SCAN+rVV10": -5.716, "PBEsol": -5.949, "RPBE": -4.606}}, "agreement_between_methods": ["The barrier for hopping spans 0.215 eV among these 3 methods, or 20% of their mean size.", "The adsorption energy spans 1.343 eV among these 3 methods, or 25% of their mean size.", "Of the easiest hop and exchange, exchange is lower in r²SCAN+rVV10, PBEsol and RPBE.", "They agree on the sign of each energy that more than one of them gives."], "rates_per_second": {"about": "At 25, 100, 250 and 400 °C, for crossing one copy of that saddle from the site that its barrier counts from, by transition-state theory with no tunnelling or recrossing. Every method takes r²SCAN+rVV10's prefactors, which treat the adatom alone, on a held slab, as a quantum harmonic oscillator. The prefactors haven't been checked against measurements, and an error of 0.1 eV in a barrier changes a rate 49-fold at 25 °C and 5.6-fold at 400 °C.", "hopping, in the easiest direction": {"prefactor": "2.1e12, 2.1e12, 2.1e12, 2.1e12 (from vibrations of 2.9, 2.9 and 3.9 THz at the site, and 3.5 and 4.3 THz across the saddle)", "r²SCAN+rVV10": "3.5e-7, 2.1e-3, 4.2e1, 1.0e4", "PBEsol": "3.7e-8, 3.5e-4, 1.2e1, 3.8e3", "RPBE": "1.6e-4, 2.8e-1, 1.4e3, 1.5e5", "fastest_over_slowest": "4.3e3, 8.0e2, 1.2e2, 41"}, "exchange with a surface atom": {"prefactor": "2.1e12, 2.1e12, 2.1e12, 2.1e12 (assumed to be that for hopping in the easiest direction, so these rates may be tenfold off or more)", "r²SCAN+rVV10": "2.7e5, 6.6e6, 2.5e8, 1.9e9", "PBEsol": "3.6e4, 1.3e6, 7.9e7, 7.7e8", "RPBE": "1.3e6, 2.4e7, 6.2e8, 3.8e9", "fastest_over_slowest": "37, 18, 7.9, 5"}}, "routes_in_r²SCAN+rVV10": {"barrier for hopping, in the easiest direction": "Routes of this height span the whole plane. On the corrected potential one of them has 1 move, of 2.8 Å, and advances by (-2.8, 0.0) Å.", "barrier for exchange with a surface atom": "On the corrected potential the Pt atom that is pushed out ends 3.9 Å from where the adatom was."}, "sites_and_saddles_in_r²SCAN+rVV10": {"lowest site": {"place": "a fourfold hollow", "nearest_neighbours_A": "4 Pt at 2.59", "height_over_the_clean_slab's_outermost_atom_A": 1.61, "most_displaced_atom_of_the_slab": "Pt, by 0.12 Å", "adatom's_Bader_charge_e": -0.06, "adatom's_Hirshfeld_moment_muB": 0.0, "change_in_the_work_function_eV": -0.21, "atoms_around_the_adatom_A": "Pt 0.00 0.00 0.00; Pt 1.46 -1.46 -1.56; Pt -1.46 -1.46 -1.56; Pt 1.46 1.46 -1.56; Pt -1.46 1.46 -1.56; Pt 0.00 0.00 -3.49"}, "saddle of the hop": {"energy_over_the_lowest_site_eV": 1.111, "place": "a bridge", "nearest_neighbours_A": "2 Pt at 2.45", "height_over_the_clean_slab's_outermost_atom_A": 1.87, "most_displaced_atom_of_the_slab": "Pt, by 0.24 Å", "adatom's_Bader_charge_e": -0.06, "adatom's_Hirshfeld_moment_muB": 0.0, "change_in_the_work_function_eV": -0.27, "adatom's_rough_share_of_the_motion_along_the_path": 0.94, "atoms_around_the_adatom_A": "Pt 0.00 0.00 0.00; Pt 0.00 1.62 -1.83; Pt 0.00 -1.62 -1.83; Pt 2.78 -1.40 -1.83; Pt -2.78 -1.40 -1.83; Pt 2.78 1.40 -1.83; Pt -2.78 1.40 -1.83; Pt 1.36 0.00 -3.71; Pt -1.36 0.00 -3.71"}, "saddle of the exchange": {"energy_over_the_lowest_site_eV": 0.408, "nearest_neighbours_A": "1 Pt at 2.48, 2 Pt at 2.53, 1 Pt at 2.71", "height_over_the_clean_slab's_outermost_atom_A": 1.39, "most_displaced_atom_of_the_slab": "Pt, by 0.98 Å, with its neighbours 1 Pt at 2.48, 2 Pt at 2.54, 1 Pt at 2.73 Å", "adatom's_Bader_charge_e": -0.07, "adatom's_Hirshfeld_moment_muB": 0.13, "cell's_moment_muB": 0.74, "change_in_the_work_function_eV": -0.06, "adatom's_rough_share_of_the_motion_along_the_path": 0.22, "atoms_around_the_adatom_A": "Pt 0.00 0.00 0.00; Pt -1.66 -1.66 -0.80; Pt -1.17 1.79 -1.36; Pt 1.79 -1.17 -1.36; Pt 1.68 1.68 -1.32; Pt 0.24 0.24 -3.23; Pt -2.46 0.24 -3.20; Pt 0.24 -2.46 -3.20"}}, "clean_surface": {"work_function_eV": {"r²SCAN+rVV10": 5.83, "PBEsol": 5.8, "RPBE": 5.51}, "top_layer's_d_band_centre_from_the_Fermi_level_eV": {"r²SCAN+rVV10": {"Pt": -2.22}}}, "free_atom": {"moment_muB": {"r²SCAN+rVV10": 2.0, "PBEsol": 2.0, "RPBE": 2.0}, "has_fractional_occupations_in": ["PBEsol"]}, "run_times": ["r²SCAN+rVV10 relaxation of a bulk metal in the DFT code (1 atoms): 10 s on 8 vCPUs (AMD EPYC).", "r²SCAN+rVV10 relaxation of a clean slab (80 atoms): 942 s on 16 vCPUs (AMD EPYC).", "search for sites and paths on the learned potential PET-MAD-S v1.6.0 (81 atoms): 127 s on 8 vCPUs (AMD EPYC).", "r²SCAN+rVV10 single points that steer the search in the DFT code, 3 runs (81 atoms): 330 to 489 s each on 16 vCPUs (AMD EPYC).", "search for sites and paths on the learned potential PET-MAD-S v1.6.0, corrected to the DFT points so far, 5 runs (81 atoms): 123 to 299 s each on 8 vCPUs (AMD EPYC, Intel Xeon).", "r²SCAN+rVV10 points that settle a minimum, and its search for lower states, in the DFT code (81 atoms): 1,220 s on 16 vCPUs (AMD EPYC).", "r²SCAN+rVV10 points that settle a saddle, and its search for lower states, in the DFT code, 2 runs (81 atoms): 1,234 to 1,669 s each on 16 vCPUs (AMD EPYC).", "r²SCAN+rVV10 single point of a clean slab, with the search for lower states, in the DFT code (80 atoms): 872 s on 16 vCPUs (AMD EPYC).", "r²SCAN+rVV10 states of a free atom in the DFT code (1 atoms): 323 s on 8 vCPUs (AMD EPYC).", "r²SCAN+rVV10 single points for the adatom's vibrations in the DFT code, 2 runs (81 atoms): 328 to 331 s each on 16 vCPUs (AMD EPYC).", "PBEsol relaxation of a bulk metal in the DFT code (1 atoms): 7 s on 8 vCPUs (AMD EPYC).", "PBEsol relaxation of a clean slab, 2 runs (80 atoms): 21 to 359 s each on 16 vCPUs (AMD EPYC).", "PBEsol single point of a clean slab, with the search for lower states, in the DFT code (80 atoms): 288 s on 16 vCPUs (AMD EPYC).", "PBEsol states of a free atom in the DFT code (1 atoms): 16 s on 8 vCPUs (AMD EPYC).", "PBEsol points that settle a minimum, and its search for lower states, in the DFT code (81 atoms): 304 s on 16 vCPUs (AMD EPYC).", "PBEsol points that settle a saddle, and its search for lower states, in the DFT code, 2 runs (81 atoms): 420 to 444 s each on 16 vCPUs (AMD EPYC).", "RPBE relaxation of a bulk metal in the DFT code (1 atoms): 8 s on 8 vCPUs (AMD EPYC).", "RPBE relaxation of a clean slab, 2 runs (80 atoms): 20 to 306 s each on 16 vCPUs (AMD EPYC).", "RPBE single point of a clean slab, with the search for lower states, in the DFT code (80 atoms): 298 s on 16 vCPUs (AMD EPYC).", "RPBE states of a free atom in the DFT code (1 atoms): 24 s on 8 vCPUs (AMD EPYC).", "RPBE points that settle a minimum, and its search for lower states, in the DFT code (81 atoms): 361 s on 16 vCPUs (AMD EPYC).", "RPBE points that settle a saddle, and its search for lower states, in the DFT code, 2 runs (81 atoms): 455 to 478 s each on 16 vCPUs (AMD EPYC)."]}